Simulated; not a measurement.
{"formula": "AgMgIrCl6", "space_group": "P-31c", "property": "electric field gradients and quadrupole couplings", "method": {"name": "r²SCAN", "program": "dft", "known_error": "These runs use's own PAW data, which differ from the ground state's."}, "notes": ["The gradients are for atoms at rest. Vzz is the tensor's principal value of largest size. A coupling is the size of eQVzz/h, for the isotope's tabulated quadrupole moment Q (Stone, IAEA, INDC(NDS)-0833, 2021).", "Spin–orbit coupling is left out, which can move the gradients at and beside Ir. In our tests it moved some heavy elements' by next to nothing, and Bi's in Bi₂Se₃ by over half.", "The remaining notes are on the crystal's structure and ground state.", "r²SCAN puts Cu's and Ag's filled d levels too high, so such a compound's gap is typically 1 to 2 eV too narrow, and can close.", "With spin–orbit coupling a gap in r²SCAN is usually too narrow, so it needn't be nearer the real one than the gap without."], "values": {"sites": {"Ag": {"Vzz_1e21_V_per_m2": -2.29, "asymmetry": 0.0}, "Mg": {"Vzz_1e21_V_per_m2": 0.34, "asymmetry": 0.0, "isotope": "25Mg", "quadrupole_coupling_size_MHz": 1.62, "highest_NQR_line_MHz": 0.487}, "Ir": {"Vzz_1e21_V_per_m2": -0.33, "asymmetry": 0.0, "Vzz_axis": "along c", "isotope": "191Ir", "quadrupole_coupling_size_MHz": 6.51, "highest_NQR_line_MHz": 3.25}, "Cl": {"Vzz_1e21_V_per_m2": 18.2, "asymmetry": 0.67, "isotope": "35Cl", "quadrupole_coupling_size_MHz": 35.9, "highest_NQR_line_MHz": 19.3}}}, "structure": {"cell": {"a": 6.242, "c": 11.9}, "sites": [["Ag", "2b", 0, 0, 0], ["Mg", "2c", "1/3", "2/3", 0.25], ["Ir", "2d", "2/3", "1/3", 0.25], ["Cl", "12i", 0.0168, 0.3659, 0.6355]], "relaxed_in": "r²SCAN", "starting_structure": "a calculated one from the Alexandria database"}, "ground_state": {"method": "r²SCAN", "program": "dft", "energy_above_hull_meV_per_atom": 15, "magnetic_order": "none"}, "notes_on_the_results": {"notes": ["By Löwdin's projections in the DFT code, Ir's d orbitals hold 7.66 electrons, and dxy + dx²−y² − (dxz + dyz)/2 − dz² is +0.01, with z along the axis of Vzz. These counts move charge from anions to cations, so they compare only between sites with like neighbours, and to about 0.03 electron. A positive imbalance makes Vzz more positive, but uneven p orbitals, which aren't counted, often outweigh it.", "The gradient at Ir is less sure than the known error says."]}, "run_times": {"this_property": ["r²SCAN single point with electric field gradients (18 atoms, 144 k-points): 22 s on 4 vCPUs (Intel Xeon).", "r²SCAN single point (18 atoms, 144 k-points): 53 s on 4 vCPUs (Intel Xeon).", "Together these used 5.0 vCPU-minutes."]}}